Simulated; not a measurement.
{"formula": "NH6PO4", "space_group": "I-42d", "property": "Raman spectrum", "method": {"name": "harmonic modes at Γ, from force constants, Born charges and Raman tensors by perturbation theory in r²SCAN, with Placzek's formula for a powder's areas at 532 nm and 300 K, off resonance", "program": "The DFT code, with our own scripts for the modes, their symmetries and their areas", "known_error": "In our tests on 40 insulators, half of 110 measured Raman lines were met within 1.4%, and nine in ten within 7%; none of those crystals had an imaginary mode at Γ."}, "notes": ["Strongest means of largest area. Widths aren't calculated, and a narrow line may stand taller.", "A mode whose frequency is imaginary or zero has no Raman strength.", "Only a few kinds of bond are examined in naming a mode's motion, so it may also stretch others.", "A negative frequency is an imaginary one.", "Stability away from Γ wasn't calculated.", "The remaining notes are on the crystal's structure and ground state.", "The gap in r²SCAN is typically 20 to 30% too narrow, by our tests."], "caution": "Some of these results are doubtful; see the notes after them.", "structure": {"cell": {"a": 7.371, "c": 7.633}, "sites": [["N", "4a", 0, 0, 0], ["H", "8d", 0.3551, 0.25, 0.125], ["H", "16e", -0.1136, 0.5185, 0.1736], ["P", "4b", 0, 0, 0.5], ["O", "16e", 0.0881, 0.6493, 0.8632]], "relaxed_in": "r²SCAN", "starting_structure": "a calculated one from the Materials Project"}, "values": {"lines_allowed_by_symmetry": 43, "strongest_line_cm-1": null, "strongest_line_percent_of_area": null, "strongest_line_efficiency_1e-9_per_cm_per_sr": null, "total_efficiency_1e-9_per_cm_per_sr": null, "lines": [{"frequency_cm-1": -744, "symmetry": "B2", "area_percent_of_strongest": null, "kinetic_energy_and_motion": "H 71%, P 20%; stretches O–H antisymmetrically"}, {"frequency_cm-1": -711, "symmetry": "E", "area_percent_of_strongest": null, "kinetic_energy_and_motion": "H 70%, P 19%; stretches O–H antisymmetrically"}, {"frequency_cm-1": 68, "symmetry": "E", "area_percent_of_strongest": null, "kinetic_energy_and_motion": "O 89%; shifts HO₂ groups"}, {"frequency_cm-1": 114, "symmetry": "B1", "area_percent_of_strongest": null, "kinetic_energy_and_motion": "O 65%, P 29%; turns HO₂ groups"}, {"frequency_cm-1": 147, "symmetry": "E", "area_percent_of_strongest": null, "kinetic_energy_and_motion": "O 57%, N 26%"}, {"frequency_cm-1": 179, "symmetry": "B1", "area_percent_of_strongest": null, "kinetic_energy_and_motion": "N 74%, H 19%; shifts NH₄ groups"}, {"frequency_cm-1": 184, "symmetry": "E", "area_percent_of_strongest": null, "kinetic_energy_and_motion": "N 57%, H 24%, O 15%; shifts NH₄ groups"}, {"frequency_cm-1": 188, "symmetry": "B2", "area_percent_of_strongest": null, "kinetic_energy_and_motion": "N 65%, H 17%, O 16%; shifts NH₄ groups"}, {"frequency_cm-1": 206, "symmetry": "E", "area_percent_of_strongest": null, "kinetic_energy_and_motion": "N 44%, O 40%; shifts NH₄ groups"}, {"frequency_cm-1": 314, "symmetry": "A1", "area_percent_of_strongest": null, "kinetic_energy_and_motion": "O 99%; turns HO₂ groups"}, {"frequency_cm-1": 348, "symmetry": "E", "area_percent_of_strongest": null, "kinetic_energy_and_motion": "H 93%; turns NH₄ groups"}, {"frequency_cm-1": 363, "symmetry": "E", "area_percent_of_strongest": null, "kinetic_energy_and_motion": "H 89%; turns NH₄ groups"}, {"frequency_cm-1": 398, "symmetry": "E", "area_percent_of_strongest": null, "kinetic_energy_and_motion": "O 67%, P 21%"}, {"frequency_cm-1": 415, "symmetry": "B2", "area_percent_of_strongest": null, "kinetic_energy_and_motion": "O 97%; shifts HO₂ groups"}, {"frequency_cm-1": 478, "symmetry": "A1", "area_percent_of_strongest": null, "kinetic_energy_and_motion": "H 91%; turns NH₄ groups"}, {"frequency_cm-1": 488, "symmetry": "B1", "area_percent_of_strongest": null, "kinetic_energy_and_motion": "O 82%, P 16%; shifts HO₂ groups"}, {"frequency_cm-1": 548, "symmetry": "A1", "area_percent_of_strongest": null, "kinetic_energy_and_motion": "O 90%"}, {"frequency_cm-1": 551, "symmetry": "B2", "area_percent_of_strongest": null, "kinetic_energy_and_motion": "O 86%"}, {"frequency_cm-1": 564, "symmetry": "E", "area_percent_of_strongest": null, "kinetic_energy_and_motion": "O 73%, P 23%"}, {"frequency_cm-1": 688, "symmetry": "B1", "area_percent_of_strongest": null, "kinetic_energy_and_motion": "O 79%, P 20%; stretches O–H symmetrically"}, {"frequency_cm-1": 696, "symmetry": "E", "area_percent_of_strongest": null, "kinetic_energy_and_motion": "O 85%"}, {"frequency_cm-1": 985, "symmetry": "A1", "area_percent_of_strongest": null, "kinetic_energy_and_motion": "O 99%; stretches P–O"}, {"frequency_cm-1": 1070, "symmetry": "B1", "area_percent_of_strongest": null, "kinetic_energy_and_motion": "O 65%, P 32%; stretches P–O"}, {"frequency_cm-1": 1100, "symmetry": "E", "area_percent_of_strongest": null, "kinetic_energy_and_motion": "O 60%, P 36%; stretches P–O"}, {"frequency_cm-1": 1183, "symmetry": "E", "area_percent_of_strongest": null, "kinetic_energy_and_motion": "P 37%, O 34%, H 29%; stretches P–O"}, {"frequency_cm-1": 1186, "symmetry": "B2", "area_percent_of_strongest": null, "kinetic_energy_and_motion": "P 38%, H 35%, O 27%; stretches P–O"}, {"frequency_cm-1": 1277, "symmetry": "B2", "area_percent_of_strongest": null, "kinetic_energy_and_motion": "H 88%; bends HO₂ groups"}, {"frequency_cm-1": 1282, "symmetry": "E", "area_percent_of_strongest": null, "kinetic_energy_and_motion": "H 94%; bends HO₂ groups"}, {"frequency_cm-1": 1376, "symmetry": "B1", "area_percent_of_strongest": null, "kinetic_energy_and_motion": "H 97%; bends HO₂ groups"}, {"frequency_cm-1": 1378, "symmetry": "A1", "area_percent_of_strongest": null, "kinetic_energy_and_motion": "H 97%; bends HO₂ groups"}, {"frequency_cm-1": 1392, "symmetry": "E", "area_percent_of_strongest": null, "kinetic_energy_and_motion": "H 90%; bends HO₂ groups"}, {"frequency_cm-1": 1418, "symmetry": "B2", "area_percent_of_strongest": null, "kinetic_energy_and_motion": "H 87%; bends NH₄ groups"}, {"frequency_cm-1": 1457, "symmetry": "B1", "area_percent_of_strongest": null, "kinetic_energy_and_motion": "H 86%; bends NH₄ groups"}, {"frequency_cm-1": 1499, "symmetry": "E", "area_percent_of_strongest": null, "kinetic_energy_and_motion": "H 87%; bends NH₄ groups"}, {"frequency_cm-1": 1535, "symmetry": "E", "area_percent_of_strongest": null, "kinetic_energy_and_motion": "H 88%; bends NH₄ groups"}, {"frequency_cm-1": 1694, "symmetry": "A1", "area_percent_of_strongest": null, "kinetic_energy_and_motion": "H 100%; bends NH₄ groups"}, {"frequency_cm-1": 1767, "symmetry": "B2", "area_percent_of_strongest": null, "kinetic_energy_and_motion": "H 100%; bends NH₄ groups"}, {"frequency_cm-1": 1797, "symmetry": "B1", "area_percent_of_strongest": null, "kinetic_energy_and_motion": "H 100%; bends NH₄ groups"}, {"frequency_cm-1": 3250, "symmetry": "A1", "area_percent_of_strongest": null, "kinetic_energy_and_motion": "H 100%; stretches N–H symmetrically"}, {"frequency_cm-1": 3281, "symmetry": "B1", "area_percent_of_strongest": null, "kinetic_energy_and_motion": "H 91%; stretches N–H antisymmetrically"}, {"frequency_cm-1": 3286, "symmetry": "B2", "area_percent_of_strongest": null, "kinetic_energy_and_motion": "H 91%; stretches N–H antisymmetrically"}, {"frequency_cm-1": 3291, "symmetry": "E", "area_percent_of_strongest": null, "kinetic_energy_and_motion": "H 91%; stretches N–H antisymmetrically"}, {"frequency_cm-1": 3295, "symmetry": "E", "area_percent_of_strongest": null, "kinetic_energy_and_motion": "H 91%; stretches N–H antisymmetrically"}], "optical_modes_by_where_symmetry_allows_them": {"Raman": "7A1 + 9B1", "Raman and infrared": "9B2 + 18E", "neither Raman nor infrared": "8A2"}, "mean_electronic_permittivity": 2.32}, "ground_state": {"method": "r²SCAN", "program": "dft", "energy_above_hull_meV_per_atom": 6, "magnetic_order": "none"}, "notes_on_the_results": {"notes": ["By the unsettled areas, the line of largest area above 50 cm⁻¹, at 3250 cm⁻¹ and of symmetry A1, has an efficiency of 60.1 × 10⁻⁹ per cm and steradian, and 24% of the area of all the transverse lines above 50 cm⁻¹. Together, they have 246 × 10⁻⁹ per cm and steradian.", "No strongest line or area counts as a value, since the structure is unstable as calculated.", "In the vibration at 3250 cm⁻¹, with the largest move of an atom taken as 0.1 Å, the first-order changes of length include +0.10 Å for N–H (1.03 Å long).", "For the three strongest lines by the unsettled areas, the sites with at least 15% of the kinetic energy are: H2 (100%) in the A1 line at 3250 cm⁻¹; H2 (91%) in the B1 line at 3281 cm⁻¹; O (90%) in the A1 line at 548 cm⁻¹. An element's sites are numbered in the structure's order.", "An imaginary frequency means that in r²SCAN the crystal would distort along that vibration. Moving the atoms along the vibration at 744i cm⁻¹ would lower the space group to Fdd2.", "Polar modes are given at their transverse frequencies, with only the Raman area that is scattered within about 15 cm⁻¹ of those. Their longitudinal and oblique waves scatter at other frequencies, up to 3343 cm⁻¹, and are left out of the lines, the total and the shares.", "The remaining notes are on the crystal's structure and ground state.", "The crystal lies 6 meV per atom above another structure of this formula, one from the Materials Project in space group Fdd2, made of separate H₂PO₄ and NH₄ groups."]}, "run_times": {"this_property": ["r²SCAN DFPT Γ-point phonons, permittivity and Born charges with their ground state (24 atoms, 45 k-points, further k-points of its own for the field's response): 16 s on 16 vCPUs (AMD EPYC).", "r²SCAN DFPT Raman tensors and χ⁽²⁾ with their ground state (24 atoms, 3×3×3 k-mesh, further k-points of its own for the field's response): 76 s on 16 vCPUs (Intel Xeon).", "Together these used 25 vCPU-minutes."]}}